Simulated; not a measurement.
{"series": "On fluorinated β-Ga₂O₃(010), with 11.6 F per nm², one Ga atom takes one NMe₂ after another", "what_changes": "their number", "about": "These values are gathered from the members' own records, and the series may have further members that aren't given here. A pair of members is compared in the methods that have both. The methods disagree on it if two put it in opposite orders, each by more than any stated margin, and it's otherwise too close to tell if one is within that margin. Signs are counted likewise. A percentage is null where the mean size is within the margin. Agreement between methods doesn't show that they're right.", "quantities": [{"quantity": "the energy to take up the last ligand from its acid, in eV", "methods_and_checks": ["A model of a step in thermal atomic layer etching. Materials and reagents are varied systematically, so this pair needn't be a known or workable etch. Each value is the energy of its equation's right side less the left, so a large positive one is a very unfavourable step. What isn't in square brackets is a gas. Each gas is the one written molecule, though some would condense or form dimers, as those of Al and Ga do strongly. Plane-wave PAW DFT, with no zero-point terms. Learned potentials proposed the structures, r²SCAN+rVV10 converged them, and any other method is a single point on those. RPBE has no dispersion term, so can put a state that dispersion binds, as it does a large adsorbed molecule, far too high. This sort missed our check against the temperatures at which chlorosilanes and TiCl₄ begin to etch fluoride powders, which tests only an order. Over 17 cases, the energy of an atom's whole removal from one flat face in r²SCAN+rVV10 put 28 of 38 like pairs (74%) in the measured order, where the mark was 75% and chance gives 50%. Those cases rest on seven slabs, and no other ligand or sort of surface was tested. With two or more ligands on the atom, one search alone can miss a far lower form. "], "members": [{"member": "1", "note": "[surface] + HNMe₂ → [Ga with 1 NMe₂] + HF. NMe₂ is dimethylamide. The whole face can rebuild to a lower form.", "r²SCAN+rVV10": -0.48, "HSE06-D3(BJ)": -0.57, "rev-vdW-DF2": -0.56, "RPBE": 0.02, "ωB97M-V": -0.54}, {"member": "2", "note": "[Ga with 1 NMe₂] + HNMe₂ → [Ga with 2 NMe₂] + HF. NMe₂ is dimethylamide. By a learned potential, the surface with 2 NMe₂ on its Ga atom and 2 F fewer is metastable by about 0.2 eV. The whole face can rebuild to a lower form.", "r²SCAN+rVV10": 0.48, "HSE06-D3(BJ)": 0.42, "rev-vdW-DF2": 0.39, "RPBE": 1.12, "ωB97M-V": 0.42}, {"member": "3", "note": "[Ga with 2 NMe₂] + HNMe₂ → [Ga with 3 NMe₂] + HF. With 3 NMe₂, the Ga atom has moved 4.5 Å from its site, and is already partly removed. NMe₂ is dimethylamide. By a learned potential, the surface with 2 NMe₂ on its Ga atom and 2 F fewer is metastable by about 0.2 eV. The whole face can rebuild to a lower form.", "r²SCAN+rVV10": 0.97, "HSE06-D3(BJ)": 0.54, "rev-vdW-DF2": 0.69, "RPBE": 0.48}], "agreement": {"margin": 0.03, "all methods but RPBE": {"on_each_member's_sign": {"agree": 3, "disagree": 0}, "on_each_pair's_order": {"agree": 3, "disagree": 0}}, "all methods": {"on_each_member's_sign": {"agree": 2, "disagree": 0, "too_close_to_tell": 1}, "on_each_pair's_order": {"agree": 2, "disagree": 1}}, "HSE06-D3(BJ) against r²SCAN+rVV10": {"on_each_member's_sign": {"agree": 3, "disagree": 0}, "on_each_pair's_order": {"agree": 3, "disagree": 0}, "mean_difference": -0.193, "mean_absolute_difference_as_percent_of_the_mean_size": 30.1, "mean_absolute_difference_in_changes_between_members_as_percent_of_their_mean_size": 25.5}, "rev-vdW-DF2 against r²SCAN+rVV10": {"on_each_member's_sign": {"agree": 3, "disagree": 0}, "on_each_pair's_order": {"agree": 3, "disagree": 0}, "mean_difference": -0.15, "mean_absolute_difference_as_percent_of_the_mean_size": 23.3, "mean_absolute_difference_in_changes_between_members_as_percent_of_their_mean_size": 13.8}, "ωB97M-V against r²SCAN+rVV10": {"on_each_member's_sign": {"agree": 2, "disagree": 0}, "on_each_pair's_order": {"agree": 1, "disagree": 0}, "mean_difference": -0.06, "mean_absolute_difference_as_percent_of_the_mean_size": 12.5, "mean_absolute_difference_in_changes_between_members_as_percent_of_their_mean_size": 0.0}, "RPBE against r²SCAN+rVV10": {"on_each_member's_sign": {"agree": 2, "disagree": 0, "too_close_to_tell": 1}, "on_each_pair's_order": {"agree": 2, "disagree": 1}, "mean_difference": 0.217, "mean_absolute_difference_as_percent_of_the_mean_size": 84.5, "mean_absolute_difference_in_changes_between_members_as_percent_of_their_mean_size": 77.9}}}, {"quantity": "the energy for the atom to leave with its ligands, in eV", "methods_and_checks": ["A model of a step in thermal atomic layer etching. Materials and reagents are varied systematically, so this pair needn't be a known or workable etch. Each value is the energy of its equation's right side less the left, so a large positive one is a very unfavourable step. What isn't in square brackets is a gas. Each gas is the one written molecule, though some would condense or form dimers, as those of Al and Ga do strongly. Plane-wave PAW DFT, with no zero-point terms. Learned potentials proposed the structures, r²SCAN+rVV10 converged them, and any other method is a single point on those. RPBE has no dispersion term, so can put a state that dispersion binds, as it does a large adsorbed molecule, far too high. This sort missed our check against the temperatures at which chlorosilanes and TiCl₄ begin to etch fluoride powders, which tests only an order. Over 17 cases, the energy of an atom's whole removal from one flat face in r²SCAN+rVV10 put 28 of 38 like pairs (74%) in the measured order, where the mark was 75% and chance gives 50%. Those cases rest on seven slabs, and no other ligand or sort of surface was tested. With two or more ligands on the atom, one search alone can miss a far lower form. "], "members": [{"member": "1", "note": "[Ga with 1 NMe₂] → [vacancy] + GaF₂(NMe₂). In r²SCAN+rVV10 the vacancy can heal by 1.2 eV. The whole face can rebuild to a lower form.", "r²SCAN+rVV10": 5.68, "HSE06-D3(BJ)": 5.11, "rev-vdW-DF2": 4.73, "RPBE": 2.51, "ωB97M-V": 5.66}, {"member": "2", "note": "[Ga with 2 NMe₂] → [vacancy] + GaF(NMe₂)₂. By a learned potential, the surface with 2 NMe₂ on its Ga atom and 2 F fewer is metastable by about 0.2 eV. In r²SCAN+rVV10 the vacancy can heal by 1.2 eV. The whole face can rebuild to a lower form.", "r²SCAN+rVV10": 5.74, "HSE06-D3(BJ)": 5.17, "rev-vdW-DF2": 4.83, "RPBE": 2.05, "ωB97M-V": 5.75}, {"member": "3", "note": "[Ga with 3 NMe₂] → [vacancy] + Ga(NMe₂)₃. With 3 NMe₂, the Ga atom has moved 4.5 Å from its site, and is already partly removed. In r²SCAN+rVV10 the vacancy can heal by 1.2 eV. The whole face can rebuild to a lower form.", "r²SCAN+rVV10": 5.5, "HSE06-D3(BJ)": 5.31, "rev-vdW-DF2": 4.84, "RPBE": 2.47}], "agreement": {"margin": 0.03, "all methods but RPBE": {"on_each_member's_sign": {"agree": 3, "disagree": 0}, "on_each_pair's_order": {"agree": 1, "disagree": 2}}, "all methods": {"on_each_member's_sign": {"agree": 3, "disagree": 0}, "on_each_pair's_order": {"agree": 0, "disagree": 3}}, "HSE06-D3(BJ) against r²SCAN+rVV10": {"on_each_member's_sign": {"agree": 3, "disagree": 0}, "on_each_pair's_order": {"agree": 1, "disagree": 2}, "mean_difference": -0.443, "mean_absolute_difference_as_percent_of_the_mean_size": 7.9, "mean_absolute_difference_in_changes_between_members_as_percent_of_their_mean_size": 158.3}, "rev-vdW-DF2 against r²SCAN+rVV10": {"on_each_member's_sign": {"agree": 3, "disagree": 0}, "on_each_pair's_order": {"agree": 1, "disagree": 1, "too_close_to_tell": 1}, "mean_difference": -0.84, "mean_absolute_difference_as_percent_of_the_mean_size": 14.9, "mean_absolute_difference_in_changes_between_members_as_percent_of_their_mean_size": 120.8}, "ωB97M-V against r²SCAN+rVV10": {"on_each_member's_sign": {"agree": 2, "disagree": 0}, "on_each_pair's_order": {"agree": 1, "disagree": 0}, "mean_difference": -0.005, "mean_absolute_difference_as_percent_of_the_mean_size": 0.3, "mean_absolute_difference_in_changes_between_members_as_percent_of_their_mean_size": 50.0}, "RPBE against r²SCAN+rVV10": {"on_each_member's_sign": {"agree": 3, "disagree": 0}, "on_each_pair's_order": {"agree": 1, "disagree": 2}, "mean_difference": -3.3, "mean_absolute_difference_as_percent_of_the_mean_size": 58.5, "mean_absolute_difference_in_changes_between_members_as_percent_of_their_mean_size": 275.0}}}, {"quantity": "the energy of the whole removal from this site, in eV", "methods_and_checks": ["A model of a step in thermal atomic layer etching. Materials and reagents are varied systematically, so this pair needn't be a known or workable etch. Each value is the energy of its equation's right side less the left, so a large positive one is a very unfavourable step. What isn't in square brackets is a gas. Each gas is the one written molecule, though some would condense or form dimers, as those of Al and Ga do strongly. Plane-wave PAW DFT, with no zero-point terms. Learned potentials proposed the structures, r²SCAN+rVV10 converged them, and any other method is a single point on those. RPBE has no dispersion term, so can put a state that dispersion binds, as it does a large adsorbed molecule, far too high. This sort missed our check against the temperatures at which chlorosilanes and TiCl₄ begin to etch fluoride powders, which tests only an order. Over 17 cases, the energy of an atom's whole removal from one flat face in r²SCAN+rVV10 put 28 of 38 like pairs (74%) in the measured order, where the mark was 75% and chance gives 50%. Those cases rest on seven slabs, and no other ligand or sort of surface was tested. With two or more ligands on the atom, one search alone can miss a far lower form. "], "members": [{"member": "1", "note": "[surface] + HNMe₂ → [vacancy] + GaF₂(NMe₂) + HF. In r²SCAN+rVV10 the vacancy can heal by 1.2 eV. The whole face can rebuild to a lower form.", "r²SCAN+rVV10": 5.21, "HSE06-D3(BJ)": 4.54, "rev-vdW-DF2": 4.17, "RPBE": 2.53, "ωB97M-V": 5.12}, {"member": "2", "note": "[surface] + 2 HNMe₂ → [vacancy] + GaF(NMe₂)₂ + 2 HF. In r²SCAN+rVV10 the vacancy can heal by 1.2 eV. The whole face can rebuild to a lower form.", "r²SCAN+rVV10": 5.74, "HSE06-D3(BJ)": 5.03, "rev-vdW-DF2": 4.66, "RPBE": 3.19, "ωB97M-V": 5.62}, {"member": "3", "note": "[surface] + 3 HNMe₂ → [vacancy] + Ga(NMe₂)₃ + 3 HF. In r²SCAN+rVV10 the vacancy can heal by 1.2 eV. The whole face can rebuild to a lower form.", "r²SCAN+rVV10": 6.48, "HSE06-D3(BJ)": 5.71, "rev-vdW-DF2": 5.36, "RPBE": 4.1, "ωB97M-V": 6.32}], "agreement": {"margin": 0.03, "all methods but RPBE": {"on_each_member's_sign": {"agree": 3, "disagree": 0}, "on_each_pair's_order": {"agree": 3, "disagree": 0}}, "all methods": {"on_each_member's_sign": {"agree": 3, "disagree": 0}, "on_each_pair's_order": {"agree": 3, "disagree": 0}}, "HSE06-D3(BJ) against r²SCAN+rVV10": {"on_each_member's_sign": {"agree": 3, "disagree": 0}, "on_each_pair's_order": {"agree": 3, "disagree": 0}, "mean_difference": -0.717, "mean_absolute_difference_as_percent_of_the_mean_size": 12.3, "mean_absolute_difference_in_changes_between_members_as_percent_of_their_mean_size": 7.9}, "rev-vdW-DF2 against r²SCAN+rVV10": {"on_each_member's_sign": {"agree": 3, "disagree": 0}, "on_each_pair's_order": {"agree": 3, "disagree": 0}, "mean_difference": -1.08, "mean_absolute_difference_as_percent_of_the_mean_size": 18.6, "mean_absolute_difference_in_changes_between_members_as_percent_of_their_mean_size": 6.3}, "ωB97M-V against r²SCAN+rVV10": {"on_each_member's_sign": {"agree": 3, "disagree": 0}, "on_each_pair's_order": {"agree": 3, "disagree": 0}, "mean_difference": -0.123, "mean_absolute_difference_as_percent_of_the_mean_size": 2.1, "mean_absolute_difference_in_changes_between_members_as_percent_of_their_mean_size": 5.5}, "RPBE against r²SCAN+rVV10": {"on_each_member's_sign": {"agree": 3, "disagree": 0}, "on_each_pair's_order": {"agree": 3, "disagree": 0}, "mean_difference": -2.54, "mean_absolute_difference_as_percent_of_the_mean_size": 43.7, "mean_absolute_difference_in_changes_between_members_as_percent_of_their_mean_size": 23.6}}}, {"quantity": "the energy to take up the last ligand from another reagent, in eV", "methods_and_checks": ["A model of a step in thermal atomic layer etching. Materials and reagents are varied systematically, so this pair needn't be a known or workable etch. Each value is the energy of its equation's right side less the left, so a large positive one is a very unfavourable step. What isn't in square brackets is a gas. Each gas is the one written molecule, though some would condense or form dimers, as those of Al and Ga do strongly. Plane-wave PAW DFT, with no zero-point terms. Learned potentials proposed the structures, r²SCAN+rVV10 converged them, and any other method is a single point on those. RPBE has no dispersion term, so can put a state that dispersion binds, as it does a large adsorbed molecule, far too high. This sort missed our check against the temperatures at which chlorosilanes and TiCl₄ begin to etch fluoride powders, which tests only an order. Over 17 cases, the energy of an atom's whole removal from one flat face in r²SCAN+rVV10 put 28 of 38 like pairs (74%) in the measured order, where the mark was 75% and chance gives 50%. Those cases rest on seven slabs, and no other ligand or sort of surface was tested. With two or more ligands on the atom, one search alone can miss a far lower form. "], "members": [{"member": "1", "note": "[surface] + Ga(NMe₂)₃ → [Ga with 1 NMe₂] + GaF(NMe₂)₂. The whole face can rebuild to a lower form.", "r²SCAN+rVV10": -1.21, "HSE06-D3(BJ)": -1.25, "rev-vdW-DF2": -1.26, "RPBE": -0.89, "ωB97M-V": -1.24}, {"member": "2", "note": "[Ga with 1 NMe₂] + Ga(NMe₂)₃ → [Ga with 2 NMe₂] + GaF(NMe₂)₂. By a learned potential, the surface with 2 NMe₂ on its Ga atom and 2 F fewer is metastable by about 0.2 eV. The whole face can rebuild to a lower form.", "r²SCAN+rVV10": -0.25, "HSE06-D3(BJ)": -0.26, "rev-vdW-DF2": -0.3, "RPBE": 0.21, "ωB97M-V": -0.28}, {"member": "3", "note": "[Ga with 2 NMe₂] + Ga(NMe₂)₃ → [Ga with 3 NMe₂] + GaF(NMe₂)₂. With 3 NMe₂, the Ga atom has moved 4.5 Å from its site, and is already partly removed. By a learned potential, the surface with 2 NMe₂ on its Ga atom and 2 F fewer is metastable by about 0.2 eV. The whole face can rebuild to a lower form.", "r²SCAN+rVV10": 0.24, "HSE06-D3(BJ)": -0.14, "rev-vdW-DF2": -0.01, "RPBE": -0.43}], "agreement": {"margin": 0.03, "all methods but RPBE": {"on_each_member's_sign": {"agree": 2, "disagree": 1}, "on_each_pair's_order": {"agree": 3, "disagree": 0}}, "all methods": {"on_each_member's_sign": {"agree": 1, "disagree": 2}, "on_each_pair's_order": {"agree": 2, "disagree": 1}}, "HSE06-D3(BJ) against r²SCAN+rVV10": {"on_each_member's_sign": {"agree": 2, "disagree": 1}, "on_each_pair's_order": {"agree": 3, "disagree": 0}, "mean_difference": -0.143, "mean_absolute_difference_as_percent_of_the_mean_size": 25.3, "mean_absolute_difference_in_changes_between_members_as_percent_of_their_mean_size": 25.5}, "rev-vdW-DF2 against r²SCAN+rVV10": {"on_each_member's_sign": {"agree": 2, "disagree": 0, "too_close_to_tell": 1}, "on_each_pair's_order": {"agree": 3, "disagree": 0}, "mean_difference": -0.117, "mean_absolute_difference_as_percent_of_the_mean_size": 20.6, "mean_absolute_difference_in_changes_between_members_as_percent_of_their_mean_size": 13.8}, "ωB97M-V against r²SCAN+rVV10": {"on_each_member's_sign": {"agree": 2, "disagree": 0}, "on_each_pair's_order": {"agree": 1, "disagree": 0}, "mean_difference": -0.03, "mean_absolute_difference_as_percent_of_the_mean_size": 4.1, "mean_absolute_difference_in_changes_between_members_as_percent_of_their_mean_size": 0.0}, "RPBE against r²SCAN+rVV10": {"on_each_member's_sign": {"agree": 1, "disagree": 2}, "on_each_pair's_order": {"agree": 2, "disagree": 1}, "mean_difference": 0.0367, "mean_absolute_difference_as_percent_of_the_mean_size": 85.3, "mean_absolute_difference_in_changes_between_members_as_percent_of_their_mean_size": 77.9}}}, {"quantity": "the energy of the whole removal from this site by that reagent, in eV", "methods_and_checks": ["A model of a step in thermal atomic layer etching. Materials and reagents are varied systematically, so this pair needn't be a known or workable etch. Each value is the energy of its equation's right side less the left, so a large positive one is a very unfavourable step. What isn't in square brackets is a gas. Each gas is the one written molecule, though some would condense or form dimers, as those of Al and Ga do strongly. Plane-wave PAW DFT, with no zero-point terms. Learned potentials proposed the structures, r²SCAN+rVV10 converged them, and any other method is a single point on those. RPBE has no dispersion term, so can put a state that dispersion binds, as it does a large adsorbed molecule, far too high. This sort missed our check against the temperatures at which chlorosilanes and TiCl₄ begin to etch fluoride powders, which tests only an order. Over 17 cases, the energy of an atom's whole removal from one flat face in r²SCAN+rVV10 put 28 of 38 like pairs (74%) in the measured order, where the mark was 75% and chance gives 50%. Those cases rest on seven slabs, and no other ligand or sort of surface was tested. With two or more ligands on the atom, one search alone can miss a far lower form. "], "members": [{"member": "1", "note": "[surface] + Ga(NMe₂)₃ → [vacancy] + GaF₂(NMe₂) + GaF(NMe₂)₂. In r²SCAN+rVV10 the vacancy can heal by 1.2 eV. The whole face can rebuild to a lower form.", "r²SCAN+rVV10": 4.47, "HSE06-D3(BJ)": 3.86, "rev-vdW-DF2": 3.48, "RPBE": 1.62, "ωB97M-V": 4.42}, {"member": "2", "note": "[surface] + 2 Ga(NMe₂)₃ → [vacancy] + 3 GaF(NMe₂)₂. In r²SCAN+rVV10 the vacancy can heal by 1.2 eV. The whole face can rebuild to a lower form.", "r²SCAN+rVV10": 4.27, "HSE06-D3(BJ)": 3.66, "rev-vdW-DF2": 3.28, "RPBE": 1.37, "ωB97M-V": 4.23}, {"member": "3", "note": "[surface] + 2 Ga(NMe₂)₃ → [vacancy] + 3 GaF(NMe₂)₂. In r²SCAN+rVV10 the vacancy can heal by 1.2 eV. The whole face can rebuild to a lower form.", "r²SCAN+rVV10": 4.27, "HSE06-D3(BJ)": 3.66, "rev-vdW-DF2": 3.28, "RPBE": 1.37, "ωB97M-V": 4.23}], "agreement": {"margin": 0.03, "all methods but RPBE": {"on_each_member's_sign": {"agree": 3, "disagree": 0}, "on_each_pair's_order": {"agree": 2, "disagree": 0, "too_close_to_tell": 1}}, "all methods": {"on_each_member's_sign": {"agree": 3, "disagree": 0}, "on_each_pair's_order": {"agree": 2, "disagree": 0, "too_close_to_tell": 1}}, "HSE06-D3(BJ) against r²SCAN+rVV10": {"on_each_member's_sign": {"agree": 3, "disagree": 0}, "on_each_pair's_order": {"agree": 2, "disagree": 0, "too_close_to_tell": 1}, "mean_difference": -0.61, "mean_absolute_difference_as_percent_of_the_mean_size": 14.1, "mean_absolute_difference_in_changes_between_members_as_percent_of_their_mean_size": 0.0}, "rev-vdW-DF2 against r²SCAN+rVV10": {"on_each_member's_sign": {"agree": 3, "disagree": 0}, "on_each_pair's_order": {"agree": 2, "disagree": 0, "too_close_to_tell": 1}, "mean_difference": -0.99, "mean_absolute_difference_as_percent_of_the_mean_size": 22.8, "mean_absolute_difference_in_changes_between_members_as_percent_of_their_mean_size": 0.0}, "ωB97M-V against r²SCAN+rVV10": {"on_each_member's_sign": {"agree": 3, "disagree": 0}, "on_each_pair's_order": {"agree": 2, "disagree": 0, "too_close_to_tell": 1}, "mean_difference": -0.0433, "mean_absolute_difference_as_percent_of_the_mean_size": 1.0, "mean_absolute_difference_in_changes_between_members_as_percent_of_their_mean_size": 5.0}, "RPBE against r²SCAN+rVV10": {"on_each_member's_sign": {"agree": 3, "disagree": 0}, "on_each_pair's_order": {"agree": 2, "disagree": 0, "too_close_to_tell": 1}, "mean_difference": -2.88, "mean_absolute_difference_as_percent_of_the_mean_size": 66.5, "mean_absolute_difference_in_changes_between_members_as_percent_of_their_mean_size": 25.0}}}]}